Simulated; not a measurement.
{"formula": "AgBi4F13", "space_group": "I-4", "property": "electric field gradients and quadrupole couplings", "method": {"name": "r²SCAN", "program": "dft", "known_error": "In our tests on 74 crystals, 83 quadrupole couplings of various elements lay typically 10% from the measured ones, and within 25% four times in five, though small ones can be far off."}, "notes": ["The gradients are for atoms at rest. Vzz is the tensor's principal value of largest size. A coupling is the size of eQVzz/h, for the isotope's tabulated quadrupole moment Q (Stone, IAEA, INDC(NDS)-0833, 2021, and for Bi arXiv:2503.19488). A site's number counts its element's sites in the structure's order. The gradients are calculated with harder PAW data than usual, which can change the gradients at elements other than Bi by about a tenth.", "Spin–orbit coupling is left out, which can move the gradients at and beside Bi. In our tests it moved some heavy elements' by next to nothing, and Bi's in Bi₂Se₃ by over half.", "The remaining notes are on the crystal's structure and ground state.", "r²SCAN puts Cu's and Ag's filled d levels too high, so such a compound's gap is typically 1 to 2 eV too narrow, and can close.", "With spin–orbit coupling a gap in r²SCAN is usually too narrow, so it needn't be nearer the real one than the gap without."], "caution": "Some of these results are doubtful; see the notes after them.", "structure": {"cell": {"a": 9.093, "c": 6.043}, "sites": [["Ag", "2a", 0, 0, 0], ["Bi", "8g", 0.0618, 0.2976, 0.5095], ["F", "2c", 0, 0.5, 0.25], ["F", "8g", 0.0665, 0.3588, 0.8935], ["F", "8g", 0.0834, 0.8588, 0.6871], ["F", "8g", 0.1204, 0.7704, 0.2765]], "relaxed_in": "r²SCAN", "starting_structure": "a guess, made by putting other elements into another crystal's structure, and relaxing or resizing it with learned potentials"}, "values": {"sites": {"Ag": {"Vzz_1e21_V_per_m2": -7.23, "asymmetry": 0.0}, "Bi": {"Vzz_1e21_V_per_m2": -17.4, "asymmetry": 0.38, "Vzz_axis": "at 35° to its shortest bond (to F)", "isotope": "209Bi", "quadrupole_coupling_size_MHz": 177, "highest_NQR_line_MHz": 29.2}, "F1": {"Vzz_1e21_V_per_m2": 0.54, "asymmetry": 0.0}, "F2": {"Vzz_1e21_V_per_m2": 5.06, "asymmetry": 0.91}, "F3": {"Vzz_1e21_V_per_m2": -6.34, "asymmetry": 0.94}, "F4": {"Vzz_1e21_V_per_m2": 5.22, "asymmetry": 0.86}}}, "ground_state": {"method": "r²SCAN", "program": "dft", "energy_above_hull_meV_per_atom": 0, "magnetic_order": "none"}, "notes_on_the_results": {"notes": ["By Löwdin's projections, Bi's p orbital along the axis of Vzz holds 0.44 electrons, and the two across it 0.41 each on average. These counts move charge from anions to cations, so they compare only between sites with like neighbours, and to about 0.03 electron. In our tests an imbalance of under 0.2 electron followed the gradient poorly.", "Where the asymmetry is near 1, Vzz's sign and axis say little."]}, "run_times": {"this_property": ["r²SCAN single point with electric field gradients (18 atoms, 160 k-points, 800 eV cutoff): 59 s on 4 vCPUs (AMD EPYC).", "r²SCAN single point (18 atoms, 160 k-points): 32 s on 4 vCPUs (AMD EPYC).", "Together these used 6.1 vCPU-minutes."]}}